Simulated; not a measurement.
{"formula": "InNbO4", "space_group": "P2/c", "property": "phonon spectrum", "method": {"name": "harmonic phonons by finite displacements in r²SCAN", "program": "The DFT code for the forces and phonopy 4.13 for the interpolation, with our own scripts for the force constants and sums", "known_error": "In our tests of r²SCAN on insulators without moments, the highest optical frequency at Γ, without any longitudinal shift, was typically 1.3% from the measured one (91 crystals) and the entropy at 298 K 1.2% (62), with nine in ten within about 6 and 4%, but one soft polar mode was 30% too low."}, "notes": ["The force constants are from frozen waves at 10 distinct wavevectors, on a superlattice that is at least 14 Å across.", "The LO–TO splitting is from Born charges and ε∞ found by perturbation theory with r²SCAN.", "The optical frequencies at Γ are without the shift of the longitudinal modes.", "The sums over the modes are given whether or not the crystal survives to each temperature, and leave out anharmonicity and thermal expansion.", "An instability between the calculated wavevectors could be missed, as could a weak one to a uniform strain.", "The Debye temperature is that of a Debye spectrum with the same mean frequency, and can lie far from the usual one, which rests on the sound waves.", "The dispersion's lines are in the reciprocal axes of the conventional cell, and run from Γ up to the wave that doubles the primitive cell. A point with * is interpolated, which is least sure for the lowest branches, and can make a real mode imaginary. At ζ = 0 the longitudinal modes have their shift for that direction.", "Wavevectors q are in the reciprocal axes of the conventional cell.", "The remaining notes are on the crystal's structure and ground state.", "In a wide-gap oxide of Ti, V, Nb, Ta, Mo or W, the gap in r²SCAN is typically 0 to 15% below the measured edge of absorption, by our tests."], "values": {"has_imaginary_modes": false, "highest_frequency_cm-1": 828, "optical_frequencies_at_gamma_cm-1": [119, 121, 150, 151, 182, 193, 196, 200, 225, 240, 269, 277, 292, 296, 324, 332, 338, 349, 398, 407, 435, 461, 464, 493, 496, 507, 582, 608, 629, 647, 672, 756, 807], "highest_longitudinal_frequency_at_gamma_cm-1": 823, "frequencies_at_zone_boundary_cm-1": {"q = (0, 1/2, 0)": [60, 83, 106, 113, 153, 157, 159, 165, 181, 210, 213, 217, 255, 260, 279, 287, 301, 315, 360, 372, 384, 388, 392, 431, 445, 472, 503, 505, 549, 596, 644, 658, 664, 680, 797, 812], "q = (1/2, 1/2, 0)": [72, 89, 123, 134, 135, 140, 182, 184, 202, 210, 215, 216, 250, 251, 266, 274, 301, 307, 332, 350, 376, 407, 418, 431, 455, 458, 492, 508, 552, 564, 639, 642, 644, 748, 791, 803], "q = (1/2, 0, 1/2)": [86, 86, 100, 100, 150, 150, 167, 167, 215, 215, 234, 234, 248, 248, 285, 285, 302, 302, 328, 328, 400, 400, 420, 420, 438, 438, 501, 501, 567, 567, 615, 615, 722, 722, 790, 790], "q = (0, 0, 1/2)": [91, 91, 107, 107, 138, 138, 176, 176, 196, 196, 222, 222, 253, 253, 288, 288, 299, 299, 350, 350, 362, 362, 421, 421, 466, 466, 509, 509, 566, 566, 637, 637, 730, 730, 782, 782], "q = (1/2, 0, 0)": [93, 104, 117, 118, 154, 175, 180, 182, 187, 196, 206, 217, 253, 253, 261, 262, 300, 322, 324, 324, 338, 408, 411, 446, 448, 472, 475, 510, 565, 585, 587, 601, 672, 772, 786, 828], "q = (0, 1/2, 1/2)": [104, 104, 123, 123, 151, 151, 187, 187, 203, 203, 223, 223, 245, 245, 273, 273, 322, 322, 337, 337, 380, 380, 441, 441, 457, 457, 482, 482, 567, 567, 619, 619, 714, 714, 797, 797], "q = (1/2, 1/2, 1/2)": [106, 106, 115, 115, 121, 121, 146, 146, 215, 215, 246, 246, 261, 261, 273, 273, 326, 326, 334, 334, 392, 392, 411, 411, 466, 466, 485, 485, 562, 562, 631, 631, 711, 711, 783, 783]}, "dispersion_cm-1": {"(ζ, 0, 0)": {"ζ = 0": [0, 0, 0, 119, 121, 151, 166, 182, 193, 196, 216, 240, 257, 277, 277, 292, 296, 325, 332, 349, 349, 398, 407, 435, 461, 464, 496, 507, 510, 582, 629, 647, 672, 756, 807, 814], "ζ = 1/4*": [54, 62, 109, 122, 124, 159, 168, 175, 191, 203, 204, 231, 261, 268, 273, 282, 291, 320, 330, 338, 343, 402, 417, 433, 459, 468, 497, 499, 531, 566, 633, 635, 657, 765, 792, 825], "ζ = 1/2": [93, 104, 117, 118, 154, 175, 180, 182, 187, 196, 206, 217, 253, 253, 261, 262, 300, 322, 324, 324, 338, 408, 411, 446, 448, 472, 475, 510, 565, 585, 587, 601, 672, 772, 786, 828]}, "(0, ζ, 0)": {"ζ = 0": [0, 0, 0, 119, 121, 150, 151, 182, 196, 200, 207, 225, 240, 269, 277, 292, 313, 332, 338, 349, 354, 398, 407, 461, 464, 466, 493, 496, 572, 608, 629, 647, 672, 686, 802, 807], "ζ = 1/4*": [34, 50, 86, 115, 131, 139, 166, 182, 190, 194, 214, 231, 242, 263, 276, 296, 301, 324, 351, 355, 366, 396, 399, 452, 455, 467, 497, 500, 561, 601, 636, 654, 666, 685, 800, 810], "ζ = 1/2": [60, 83, 106, 113, 153, 157, 159, 165, 181, 210, 213, 217, 255, 260, 279, 287, 301, 315, 360, 372, 384, 388, 392, 431, 445, 472, 503, 505, 549, 596, 644, 658, 664, 680, 797, 812]}, "(0, 0, ζ)": {"ζ = 0": [0, 0, 0, 119, 121, 151, 157, 182, 193, 196, 200, 233, 240, 277, 292, 296, 310, 325, 332, 349, 379, 398, 407, 435, 461, 475, 496, 507, 582, 589, 629, 647, 672, 756, 760, 807], "ζ = 1/4*": [53, 59, 97, 132, 133, 147, 153, 155, 182, 194, 226, 236, 254, 255, 281, 302, 308, 313, 330, 351, 369, 387, 404, 437, 467, 467, 505, 507, 564, 582, 631, 644, 699, 751, 765, 799], "ζ = 1/2": [91, 91, 107, 107, 138, 138, 176, 176, 196, 196, 222, 222, 253, 253, 288, 288, 299, 299, 350, 350, 362, 362, 421, 421, 466, 466, 509, 509, 566, 566, 637, 637, 730, 730, 782, 782]}}, "density_of_states": {"bin_width_cm-1": 50, "percent_of_modes": [0, 5, 11, 9, 10, 10, 10, 6, 7, 8, 3, 5, 5, 2, 3, 4, 2]}, "mean_frequency_cm-1": 366, "mean_frequency_by_element_cm-1": {"In": 169, "Nb": 253, "O": 443}, "debye_temperature_of_the_mean_frequency_K": 701, "widest_gap_cm-1": 0, "zero_point_energy_meV_per_atom": 68.0, "vibrational_free_energy_meV_per_atom": {"50 K": 68, "100 K": 67, "200 K": 58, "298 K": 42, "600 K": -42, "1000 K": -209}, "vibrational_entropy_J_per_K_mol_atoms": {"50 K": 1.0, "100 K": 4.3, "200 K": 12.0, "298 K": 18.8, "600 K": 33.7, "1000 K": 45.8}, "isochoric_heat_capacity_J_per_K_mol_atoms": {"50 K": 2.5, "100 K": 7.5, "200 K": 14.9, "298 K": 18.9, "600 K": 23.0, "1000 K": 24.2}, "isochoric_specific_heat_at_298_K_J_per_g_K": 0.418, "mean_on_site_force_constant_N_per_m": {"In": 248, "Nb": 492, "O": 218}, "rms_displacement_along_one_axis_at_298_K_Å": {"In": 0.068, "Nb": 0.062, "O": 0.079}, "rms_displacement_along_one_axis_at_0_K_Å": {"In": 0.033, "Nb": 0.032, "O": 0.055}, "rms_displacement_by_axis_at_298_K_Å": {"In": {"a": 0.066, "b": 0.07, "c": 0.066}, "Nb": {"a": 0.064, "b": 0.062, "c": 0.06}, "O": {"a": 0.079, "b": 0.08, "c": 0.078}}}, "structure": {"cell": {"a": 4.859, "b": 5.797, "c": 5.153, "beta": 91.02}, "sites": [["In", "2e", 0, 0.1812, 0.25], ["Nb", "2f", 0.5, 0.6783, 0.25], ["O", "4g", 0.2404, 0.1188, 0.5985], ["O", "4g", 0.2851, 0.3974, 0.0615]], "relaxed_in": "r²SCAN", "starting_structure": "a measured one from the Crystallography Open Database"}, "measured": ["The measured highest Raman-active phonon that isn't an LO mode is 817 cm⁻¹, at room temperature, by Raman spectroscopy, on a polycrystal (Garg et al., Inorganic Chemistry, 2017).", "A measured frequency includes anharmonicity, which a harmonic one leaves out, and a mode that the measurement doesn't see can lie higher."], "ground_state": {"method": "r²SCAN", "program": "dft", "energy_above_hull_meV_per_atom": 0, "magnetic_order": "none"}, "notes_on_the_results": {"notes": ["The zone's boundary is listed only where a wave doubles the cell. The softest mode there has 52% of its kinetic energy on In, 38% on Nb and 10% on O.", "The spectrum has no gap wider than 6 cm⁻¹."]}, "run_times": {"this_property": ["r²SCAN single point, 21 runs (12 atoms, 96 k-points): 19 to 39 s each on 4 vCPUs, summing to 11 min.", "r²SCAN single point, 101 runs: from 9 s (24 atoms, 48 k-points) to 79 s (48 atoms, 24 k-points) on 16 vCPUs, summing to 43 min.", "r²SCAN DFPT permittivity and Born charges with their ground state (12 atoms, 72 k-points, 288-point k-mesh for the field's response in a reduced basis): 2.0 min on 16 vCPUs (AMD EPYC).", "phonopy, phonon spectrum and thermal properties from given force constants (12 atoms): 8 s on 4 vCPUs (Intel Xeon).", "phonopy, phonon density of states from given force constants (12 atoms): 4 s on 4 vCPUs (Intel Xeon).", "phonopy, phonon dispersion from given force constants (12 atoms): 2 s on 4 vCPUs (AMD EPYC).", "Together these used 13 vCPU-hours."]}}